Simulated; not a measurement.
{"formula": "LuVO4", "space_group": "I4_1/a", "property": "elastic stiffness", "method": {"name": "r²SCAN, from the stresses under strains of about 1% with the atoms relaxed, at 0 K", "program": "dft", "known_error": "In our tests of r²SCAN on semiconductors and insulators without moments, the bulk modulus was typically 6% from the measured one (167 crystals), and the shear modulus 4%, mostly too high (57)."}, "notes": ["The constants are the independent ones, in Voigt's notation, with x along a and y in the plane of a and b.", "The first three moduli are a polycrystal's, as Hill's means of Reuss's and Voigt's bounds, and they give the sound speeds and the Debye temperature. The hydrostatic bulk modulus is a single crystal's, in the limit of zero pressure. The minimum conductivity is Cahill's estimate of what vibrations alone would carry in the same solid fully disordered, at high temperature, and isn't the crystal's.", "An elastically stable crystal can still have unstable vibrations.", "The remaining notes are on the crystal's structure and ground state.", "A real form can lie above another if it is made at high pressure or temperature. DFT can also misrank two forms, as r²SCAN puts rutile above anatase, and hcp Co above bcc.", "In our tests on thirteen oxides of pentavalent V, the gap in r²SCAN was from 13% narrower than the measured one to 30% wider, and more often wider."], "values": {"bulk_modulus_GPa": 166, "shear_modulus_GPa": 66.9, "young_modulus_GPa": 177, "poisson_ratio": 0.32, "elastically_stable": true, "elastic_constants_GPa": {"C11": 282, "C12": 135, "C13": 108, "C33": 236, "C44": 61.9, "C66": 74.8, "C16": 29.8}, "density_g_per_cm3": 7.09, "hydrostatic_bulk_modulus_GPa": 164, "bulk_modulus_bounds_GPa": [164, 167], "shear_modulus_bounds_GPa": [64.2, 69.6], "universal_anisotropy_index": 0.44, "bulk_over_shear_modulus": 2.47, "young_moduli_along_x_y_z_GPa": [177, 177, 180], "linear_compressibilities_along_x_y_z_per_TPa": [1.71, 1.71, 2.67], "longitudinal_sound_speed_km_per_s": 5.99, "transverse_sound_speed_km_per_s": 3.07, "mean_sound_speed_km_per_s": 3.44, "debye_temperature_K": 456, "minimum_lattice_thermal_conductivity_W_per_m_K": 1.3}, "measured": ["Measured on LuVO4 (I41/amd): bulk modulus 147 GPa (powder, high-pressure X-ray diffraction in methanol-ethanol).", "Measured on LuVO4 (zircon-type, I41/amd): density 6.266 g/cm³ (single crystal, 296 K, X-ray density, single-crystal X-ray diffraction)."], "structure": {"origin_choice": 2, "cell": {"a": 4.97, "c": 10.992}, "sites": [["Lu", "4a", 0, 0.25, 0.125], ["V", "4b", 0, 0.25, 0.625], ["O", "16f", 0.1502, 0.006, 0.2938]], "relaxed_in": "r²SCAN", "starting_structure": "a calculated one from the Materials Project"}, "ground_state": {"method": "r²SCAN", "program": "dft", "energy_above_hull_meV_per_atom": 21, "magnetic_order": "none"}, "notes_on_the_results": {"notes": ["The remaining notes are on the crystal's structure and ground state.", "The crystal lies 21 meV per atom above another structure of this formula, a measured one (COD 9013518) in space group I4_1/amd."]}, "run_times": {"this_property": ["r²SCAN relaxation in a fixed cell for the elastic constants, 4 runs (12 atoms, 128 k-points): from 12 s (5 steps) to 60 s (6 steps) on 16 vCPUs (AMD EPYC), summing to 1.9 min.", "r²SCAN relaxation in a fixed cell for the elastic constants (12 atoms, 128 k-points, 1 step): 22 s on 4 vCPUs (AMD EPYC).", "Together these used 31 vCPU-minutes."]}}